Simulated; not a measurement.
{"formula": "Bi2CuIrO6", "space_group": "P2_1/c", "property": "relaxed structure and formation energy", "method": {"name": "r²SCAN", "program": "The DFT code, and the DFT code for spin–orbit coupling, in r²SCAN's locally collinear form", "known_error": "On oxides and halides in our tests, it missed measured formation enthalpies by 0.07 eV per atom and volumes by 1% on average. Its competing phases and elements may have used any of our builds. Put on one zero, their energies agreed within 0.13 meV per atom in nine of ten, but about one magnetic run in fifty ended in another state."}, "notes": ["A learned potential took the relaxation's first steps, and DFT finished it. No distortion of lower symmetry was looked for, except any that an order of spins or orbitals brings, so the crystal may be unstable against one.", "The values with spin–orbit coupling rest on a further run, with no atom moved and the spins started along c. All the others leave it out. In our tests on four compounds of Pb, formation energies lay 0.12 eV per atom below measured enthalpies on average without the coupling, and 0.03 below with it.", "The hull is built from a list of measured and predicted phases of these elements, in the same method. Most of those were relaxed by a learned potential and then loosely by DFT, which in a few left the potential's cell as it was.", "In our tests the cohesive energies of 22 transition metals missed by 0.4 eV per atom on average, and a compound carries its elements' errors in proportion.", "Without spin–orbit coupling, which lowers free atoms of Tl, Pb, Bi and Po, the cohesive energy is too high.", "A label such as O1 counts that element's sites, in the structure's order.", "Our list of phases has no other structure of this formula, so none was compared.", "r²SCAN binds monovalent Cu in oxides too weakly against divalent Cu and the metal, by about 0.1 eV for each Cu atom in our test against measurement. So it makes Cu₂O unstable against CuO and Cu, though the real one is stable.", "Without a U, r²SCAN can turn an insulating oxide or halide with moments into a metal.", "The magnetic orders were compared without spin–orbit coupling, which is strong on Ir, and can change which is lowest.", "r²SCAN can give a metal moments that are too large, or that the real one lacks, and can choose the wrong order."], "caution": "Some of these results are doubtful; see the notes after them.", "values": {"formation_energy_eV_per_atom": -0.996, "energy_above_hull_meV_per_atom": 103, "cohesive_energy_eV_per_atom": 4.26, "band_gap_eV": 0.0, "states_at_fermi_level_per_eV_per_atom": 0.26, "unenhanced_sommerfeld_coefficient_mJ_per_K2_per_mol_of_atoms": 0.61, "density_g_per_cm3": 10.16, "volume_Å3_per_atom": 12.59, "magnetic_order": "antiferromagnetic", "kind_of_order_is_decided_in_this_method": true, "net_moment_μB_per_formula_unit": 0.0, "formation_energy_with_spin_orbit_eV_per_atom": -0.918, "band_gap_with_spin_orbit_eV": 0.0, "states_at_fermi_level_with_spin_orbit_per_eV_per_atom": 0.24, "dimensions_of_bonding": 3, "is_polar": false, "nearest_neighbours_Å": {"Cu–O": 1.97, "Ir–O": 1.97, "Bi–O": 2.3}, "neighbours": {"Bi": "8 O at 2.30 to 3.01 Å [1 more O at 3.41 Å]", "Cu": "6 O (2 at 1.97, 2 at 2.28 and 2 at 2.32 Å, the nearest two 180° apart) [CuO₆ octahedron, uneven bonds, angles 79 to 101°]", "Ir": "6 O (2 at 1.97, 2 at 2.02 and 2 at 2.04 Å) [IrO₆ octahedron, angles 83 to 97°]", "O1": "1 Cu at 1.97 Å, 1 Ir at 2.02 Å (Cu–O–Ir 141°) and 2 Bi at 2.32 and 2.39 Å", "O2": "1 Ir at 2.04 Å, 1 Cu at 2.28 Å and 3 Bi (1 at 2.30, 1 at 2.31 and 1 at 3.01 Å)", "O3": "1 Ir at 1.97 Å, 1 Cu at 2.32 Å and 3 Bi (1 at 2.39, 1 at 2.58 and 1 at 2.87 Å)"}, "shortest_distances_of_other_pairs_Å": {"Bi–Cu": 3.13, "Bi–Ir": 3.24, "Bi–Bi": 3.65, "Cu–Ir": 3.76}, "lowest_mixture_of_other_formulas": [{"formula": "Bi2CuO4", "space_group": "P4/ncc", "share_of_atoms": 0.7, "formation_energy_eV_per_atom": -1.162, "structure_is_from": "the Materials Project"}, {"formula": "IrO2", "space_group": "P4_2/mnm", "share_of_atoms": 0.3, "formation_energy_eV_per_atom": -0.949, "structure_is_from": "the Materials Project"}], "energy_above_that_mixture_meV_per_atom": 103}, "structure": {"cell": {"a": 5.534, "b": 6.049, "c": 9.196, "beta": 125.15}, "sites": [["Bi", "4e", 0.2418, 0.0725, 0.7352], ["Cu", "2a", 0, 0, 0], ["Ir", "2d", 0.5, 0, 0.5], ["O", "4e", 0.1415, 0.0463, 0.249], ["O", "4e", 0.2043, 0.6626, 0.0262], ["O", "4e", 0.3846, 0.2335, 0.07]], "relaxed_in": "r²SCAN", "before_relaxation": {"source": "a calculated one from the Alexandria database", "space_group": "P2_1/c", "cell": {"a": 5.595, "b": 6.208, "c": 9.223, "beta": 125.76}, "sites": [["Bi", "4e", 0.2455, 0.0739, 0.7389], ["Cu", "2a", 0, 0, 0], ["Ir", "2d", 0.5, 0, 0.5], ["O", "4e", 0.1344, 0.053, 0.248], ["O", "4e", 0.2086, 0.6539, 0.0288], ["O", "4e", 0.4014, 0.2309, 0.0717]]}}, "notes_on_the_results": {"notes": ["The states at the Fermi level are averaged over about 0.1 eV. Its bands overlap so little that this average may be what gives it most of them, so they and the Sommerfeld coefficient are only rough.", "In a separate calculation of its elastic constants at 0 K, a strain lowered the structure's energy, so it came out mechanically unstable. These values are for it undistorted.", "Through its 8 O, Bi shares faces with 1 Cu and 1 Ir, edges with 4 Bi, 2 Cu and 2 Ir, and corners with 6 Bi, 1 Cu and 1 Ir. Through its 6 O, Cu shares faces with 2 Bi, edges with 4 Bi, and corners with 2 Bi and 6 Ir. Through its 6 O, Ir shares faces with 2 Bi, edges with 4 Bi, and corners with 2 Bi and 6 Cu.", "The formation energy is relative to rhombohedral Bi, fcc Cu, fcc Ir and O₂ molecules.", "It has no gap, as the valence and conduction bands overlap, by at least 0.12 eV.", "With spin–orbit coupling it has no gap, as the valence and conduction bands overlap by at least 0.16 eV. Without it there is none, as they overlap by at least 0.12 eV. The two overlaps come from different k-points, so a change in them needn't all be the coupling's.", "With the coupling, single spins ended up to 70° from their starting order and axis, so its changes include that.", "With spin–orbit coupling, Ir's spin density can point many ways within each atom, and r²SCAN has no unique form for that. The run with it takes the locally collinear form, which follows the spin's direction at each point. The gap and Ir's spin can depend strongly on that choice, and on the code. The projected form, which is the DFT code's default and takes only the spin along one axis, tends to give narrower gaps, and the multicollinear form wider ones. None is known to be the most accurate. We haven't tested this form's energies or densities of states against another code."]}, "run_times": {"relaxation_and_ground_state": ["The learned potential PET-MAD, first guess at the structure, which DFT may not use (20 atoms): 21 s on 4 vCPUs (AMD EPYC).", "r²SCAN single point, 2 runs (20 atoms): 11 s (72 k-points, light settings) and 22 s (36 k-points, spin-polarised) on 4 vCPUs (AMD EPYC).", "r²SCAN single point, 25 runs (spin-polarised): from 10 s (20 atoms, 72 k-points, light settings) to 55 s (20 atoms, 350 k-points) on 16 vCPUs, summing to 9.8 min.", "r²SCAN relaxation, 2 runs (20 atoms, 144 k-points, spin-polarised): 47 s (8 steps) and 52 s (6 steps) on 16 vCPUs (AMD EPYC).", "r²SCAN single point with band energies, 3 runs (20 atoms, 350 k-points, spin-polarised): from 68 s (bands at 45 k-points) to 1.8 min (bands at 454 k-points) on 16 vCPUs (AMD EPYC), summing to 4.2 min.", "r²SCAN single point with band energies (20 atoms, 72 k-points, bands at 23 k-points, with the density of states on a finer mesh, spin-polarised): 1.9 min on 16 vCPUs (Intel Xeon).", "r²SCAN+SOC single point with band energies (20 atoms, 72 k-points, bands at 23 k-points, with a search for the band edges over many further k-points, with the density of states on a finer mesh): 8.6 min on 16 vCPUs (Intel Xeon).", "Together these used 7.0 vCPU-hours."]}}